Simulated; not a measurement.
{"formula": "BaY2ZnO5", "space_group": "Pnma", "property": "thermal expansion", "method": {"name": "the quasi-harmonic approximation to first order (Grüneisen's relation), by finite displacements in r²SCAN", "program": "The DFT code for the forces and stresses, with our own scripts for the phonons and their sums", "known_error": "In our test of r²SCAN on 31 insulators without moments, mostly simple and all bonded in three dimensions, the mean coefficient near 300 K was typically 9% from the measured one, and nine in ten were within 20%, while the seven whose axes were compared, all uniaxial, were typically 1 × 10⁻⁶/K off along an axis and 4 at worst, which a crystal that expands more may exceed."}, "notes": ["The phonons are frozen waves at 2 special wavevectors, in supercells of up to 72 atoms, with the crystal pulled and pushed by up to 0.8%.", "The modes and the stiffness are kept as at 0 K, so above 300 K a real crystal's coefficient usually rises further than these do.", "The full quasi-harmonic approximation, which lets the crystal soften as it swells, tends to overshoot in insulators. Here the full approximation takes each frequency as a straight line in the strain. In our test on seven cubic crystals, a fifth to a third of its rise over the first-order value came from that simplification.", "The listed modes are at the volume of 0 K, and their Grüneisen parameters are for pressure from all sides. A single mode's is less sure than a group's, above all at a low frequency.", "Left out are defects, melting and other changes of phase, and any anharmonicity beyond the modes' shift with strain.", "A mean coefficient is over the directions, and at one temperature unless a range is named. The bulk moduli are Reuss's bound. Those at 0 and 300 K are the static lattice's at those temperatures' volumes, so they have only the softening that comes from swelling. The modes are grouped by frequency, and their Grüneisen parameters are weighted by heat capacity. Those, the thermal pressures and any compliances are at the volume of 0 K with zero-point motion, and the mean coefficient is the thermal pressure over three times the modulus there.", "Wavevectors q are in the reciprocal axes of the conventional cell.", "The remaining notes are on the crystal's structure and ground state.", "The gap in r²SCAN is typically 20 to 30% too narrow, by our tests."], "values": {"mean_linear_expansion_at_300_K_1e-6_per_K": 11.1, "expansion_by_axis_at_300_K_1e-6_per_K": {"a": 12.9, "b": 11.1, "c": 9.3}, "thermal_pressure_by_axis_at_300_K_MPa_per_K": {"a": 4.8, "b": 4.8, "c": 4.0}, "compliances_at_0_K_per_TPa": {"S11": 5.29, "S22": 3.76, "S33": 6.06, "S12": -0.72, "S13": -2.23, "S23": -0.88}, "mean_linear_expansion_by_temperature_1e-6_per_K": {"100 K": 5.9, "200 K": 9.6, "300 K": 11.1, "400 K": 11.8, "500 K": 12.1, "700 K": 12.5, "1000 K": 12.6, "1300 K": 12.7}, "mean_linear_expansion_from_300_to_1000_K_1e-6_per_K": 12.3, "fully_quasi_harmonic_expansion_at_300_K_1e-6_per_K": 11.7, "mean_gruneisen_parameter_at_300_K": 1.78, "mean_frequency_by_third_of_the_modes_cm-1": {"lowest": 121, "middle": 259, "highest": 457}, "gruneisen_parameter_by_third_of_the_modes": {"lowest": 2.1, "middle": 1.7, "highest": 1.5}, "part_of_mean_expansion_by_third_of_the_modes_1e-6_per_K": {"lowest": 5.0, "middle": 3.6, "highest": 2.4}, "thermal_pressure_at_300_K_MPa_per_K": 4.5, "zero_point_swelling_percent_of_volume": 0.7, "volume_at_300_K_Å3_per_atom": 14.01, "density_at_300_K_g_per_cm3": 6.06, "static_bulk_modulus_GPa": 137, "bulk_modulus_at_0_K_GPa": 134, "bulk_modulus_at_300_K_GPa": 131, "heat_capacity_at_constant_pressure_at_300_K_J_per_K_mol_atoms": 21.4, "specific_heat_at_300_K_J_per_g_K": 0.418, "calculated_wavevectors": [{"at": "q = (1/2, 0, 0)", "percent_of_zone": 50.0, "modes_as_cm-1_and_gruneisen_parameter": [[32, 2.8], [32, 2.8], [47, 1.6], [47, 1.6], [72, 3.3], [72, 3.3], [79, 1.9], [79, 1.9], [85, 2.8], [85, 2.8], [96, 3.1], [96, 3.1], [96, 2.6], [96, 2.6], [104, 2.5], [104, 2.5], [111, 1.8], [111, 1.8], [111, 2.0], [111, 2.0], [112, 2.6], [112, 2.6], [131, 1.8], [131, 1.8], [147, 1.1], [147, 1.1], [154, 1.7], [154, 1.7], [165, 1.6], [165, 1.6], [170, 1.97], [170, 1.97], [172, 1.48], [172, 1.48], [181, 2.1], [181, 2.1], [190, 2.71], [190, 2.71], [193, 1.71], [193, 1.71], [197, 1.49], [197, 1.49], [207, 2.24], [207, 2.24], [224, 1.5], [224, 1.5], [225, 1.97], [225, 1.97], [228, 1.5], [228, 1.5], [236, 2.32], [236, 2.32], [258, 1.22], [258, 1.22], [262, 1.63], [262, 1.63], [266, 1.37], [266, 1.37], [273, 1.7], [273, 1.7], [289, 1.9], [289, 1.9], [290, 1.21], [290, 1.21], [295, 1.97], [295, 1.97], [306, 1.91], [306, 1.91], [311, 1.19], [311, 1.19], [322, 2.26], [322, 2.26], [334, 1.35], [334, 1.35], [352, 1.72], [352, 1.72], [369, 1.15], [369, 1.15], [372, 1.92], [372, 1.92], [377, 1.4], [377, 1.4], [377, 1.74], [377, 1.74], [420, 1.88], [420, 1.88], [420, 0.95], [420, 0.95], [444, 1.78], [444, 1.78], [455, 1.08], [455, 1.08], [461, 1.57], [461, 1.57], [489, 1.1], [489, 1.1], [501, 1.53], [501, 1.53], [537, 1.2], [537, 1.2], [554, 1.4], [554, 1.4], [568, 1.25], [568, 1.25], [590, 1.35], [590, 1.35], [593, 1.35], [593, 1.35]]}, {"at": "q = (1/2, 1/2, 0)", "percent_of_zone": 50.0, "modes_as_cm-1_and_gruneisen_parameter": [[68, 3.4], [68, 3.4], [68, 3.4], [68, 3.4], [79, 2.6], [79, 2.6], [79, 2.6], [79, 2.6], [91, 2.2], [91, 2.2], [91, 2.2], [91, 2.2], [110, 1.9], [110, 1.9], [110, 1.9], [110, 1.9], [127, 1.9], [127, 1.9], [127, 1.9], [127, 1.9], [146, 1.4], [146, 1.4], [146, 1.4], [146, 1.4], [159, 1.7], [159, 1.7], [159, 1.7], [159, 1.7], [172, 1.76], [172, 1.76], [172, 1.76], [172, 1.76], [184, 1.61], [184, 1.61], [184, 1.61], [184, 1.61], [196, 1.75], [196, 1.75], [196, 1.75], [196, 1.75], [217, 1.49], [217, 1.49], [217, 1.49], [217, 1.49], [222, 1.69], [222, 1.69], [222, 1.69], [222, 1.69], [254, 1.59], [254, 1.59], [254, 1.59], [254, 1.59], [266, 1.7], [266, 1.7], [266, 1.7], [266, 1.7], [276, 1.57], [276, 1.57], [276, 1.57], [276, 1.57], [303, 1.23], [303, 1.23], [303, 1.23], [303, 1.23], [313, 1.49], [313, 1.49], [313, 1.49], [313, 1.49], [337, 1.49], [337, 1.49], [337, 1.49], [337, 1.49], [367, 1.44], [367, 1.44], [367, 1.44], [367, 1.44], [382, 1.5], [382, 1.5], [382, 1.5], [382, 1.5], [400, 1.55], [400, 1.55], [400, 1.55], [400, 1.55], [412, 1.75], [412, 1.75], [412, 1.75], [412, 1.75], [436, 1.23], [436, 1.23], [436, 1.23], [436, 1.23], [479, 1.63], [479, 1.63], [479, 1.63], [479, 1.63], [508, 1.3], [508, 1.3], [508, 1.3], [508, 1.3], [561, 1.36], [561, 1.36], [561, 1.36], [561, 1.36], [571, 1.33], [571, 1.33], [571, 1.33], [571, 1.33]]}]}, "measured": ["Measured: volume 13.81 Å³/atom (diffraction)."], "structure": {"cell": {"a": 12.328, "b": 5.71, "c": 7.073}, "sites": [["Ba", "4c", 0.1004, 0.25, 0.0769], ["Y", "4c", 0.2079, 0.25, 0.6198], ["Y", "4c", 0.4255, 0.25, 0.8994], ["Zn", "4c", 0.3497, 0.25, 0.3087], ["O", "4c", 0.3993, 0.25, 0.5738], ["O", "8d", 0.0657, 0.5029, 0.6659], ["O", "8d", 0.2249, 0.4984, 0.358]], "relaxed_in": "r²SCAN", "starting_structure": "a measured one from the Crystallography Open Database"}, "ground_state": {"method": "r²SCAN", "program": "dft", "energy_above_hull_meV_per_atom": 1, "magnetic_order": "none"}, "notes_on_the_results": {"notes": ["As a check, a set that samples the zone more coarsely (one special wavevector, in a supercell of 72 atoms) gives a mean coefficient of 10.8 × 10⁻⁶/K and a mean Grüneisen parameter of 1.73, both at 300 K. Along an axis the two sets' coefficients differ by up to 1.1 × 10⁻⁶/K. Both sets were chosen by the learned potentials PET-OMAD and PET-MAD, which give 11.6 and 11.6 × 10⁻⁶/K for the mean coefficient at 300 K, on structures that the potentials relaxed and DFT didn't.", "In the coarser set of wavevectors, the Grüneisen parameters of the groups of modes differ by up to 0.10, and their mean frequencies by up to 5%.", "No mode at these wavevectors has a negative Grüneisen parameter.", "In DFT the crystal has no imaginary mode at the wavevectors that were calculated for these numbers, near the volume that zero-point motion gives it. It is stable throughout the zone in the learned potentials PET-OMAD, PET-MAD and PET-OMat, on structures that the potentials relaxed and DFT didn't.", "A separate calculation of its harmonic spectrum, by frozen waves, found no imaginary mode at its own wavevectors."]}, "run_times": {"this_property": ["The learned potential PET-OMAD, relaxation, and quasi-harmonic phonons in supercells (36-atom unit cell): 3.0 min on 16 vCPUs (Intel Xeon).", "The learned potential PET-MAD, relaxation, and quasi-harmonic phonons in supercells (36-atom unit cell): 4.7 min on 16 vCPUs (Intel Xeon).", "The learned potential PET-OMat, relaxation, and quasi-harmonic phonons in supercells (36-atom unit cell): 3.1 min on 16 vCPUs (Intel Xeon).", "r²SCAN single point, 312 runs: from 7 s (36 atoms, 48 k-points) to 38 s (72 atoms, 12 k-points) on 16 vCPUs, summing to 2.1 h.", "Together these used 36 vCPU-hours."]}}